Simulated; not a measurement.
{"formula": "Mg2ZnAl3", "space_group": "Cm", "property": "Bader charges", "method": {"name": "r²SCAN, with Bader's analysis of the density", "program": "our DFT code", "known_error": "In our tests on over 100 crystals, our DFT code's and VASP's mean charges of an element differed by 0.01 e in the median, and by about 0.3 e at most, in perchlorates, where our DFT code's match a calculation with all the electrons."}, "notes": ["Sites are numbered by element in the order of the structure's list, and are given only where an element's atoms differ by 0.05 e or more.", "A Bader charge is not an oxidation state: in a salt it's usually smaller, and in an alloy it also counts how the atoms share the space.", "Our own script averages the atoms' charges, and gives any maximum of the density on a bond between two like atoms of a non-metal or metalloid to those atoms.", "Electrons between the atoms, as in an electride, count as an atom's unless the density has a maximum there."], "caution": "The crystal's structure or ground state is in some doubt; see the notes after the results.", "structure": {"cell": {"a": 9.428, "b": 4.072, "c": 7.148, "beta": 124.62}, "sites": [["Mg", "2a", 0, 0, 0], ["Mg", "2a", 0.1497, 0, 0.6793], ["Zn", "2a", 0.433, 0, 0.6697], ["Al", "2a", 0.4124, 0, 0.2929], ["Al", "2a", 0.7244, 0, 0.0343], ["Al", "2a", 0.7526, 0, 0.4284]], "relaxed_in": "r²SCAN", "starting_structure": "a guess, made by putting other elements into a known structure and scaling its cell"}, "values": {"mean_charges_e": {"Mg": 1.52, "Zn": -2.36, "Al": -0.23}, "charges_of_unlike_sites_e": {"Al1": 0.09, "Al2": -1.08, "Al3": 0.32}, "mean_basin_volumes_Å3": {"Mg": 7.3, "Zn": 31.5, "Al": 22.3}}, "ground_state": {"method": "r²SCAN", "program": "our DFT code", "energy_above_hull_meV_per_atom": 46, "magnetic_order": "none"}, "notes_on_the_results": {"notes": ["The remaining notes are on the crystal's structure and ground state.", "The crystal's relaxation moved far from the starting structure.", "Another structure of this formula, one from Alexandria in space group R-3m, lies 22 meV per atom below the crystal."]}, "run_times": {"this_property": ["Our DFT code, r²SCAN single point with Bader charges (6 atoms, 864 k-points): 29 s on 4 vCPUs (AMD EPYC)."]}}